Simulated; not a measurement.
{"formula": "CaCoSi2O6", "space_group": "C2/c", "property": "shifts of the vibrations at Γ with pressure", "method": {"name": "harmonic modes at Γ, from force constants by displacements in r²SCAN+U, in cells with 2% less and more volume, with the shape and atoms relaxed, in the same magnetic order", "program": "The DFT code, with our own scripts for the modes and their slopes", "known_error": "We haven't tested a magnet's slopes against measurement, but in 14 insulators without moments, half of 62 measured slopes, all under 10 cm⁻¹ per GPa, were met within 0.4."}, "notes": ["A Grüneisen parameter is −d ln ν/d ln V, and a slope is that times the frequency over the bulk modulus, both at zero pressure and 0 K.", "In our tests, two codes' Grüneisen parameters differed by up to 0.15 for lines above 170 cm⁻¹, and mostly by up to 0.4 for those from 90 to 150, and none under 90 was compared. For a line near 90 cm⁻¹ that pressure softens fast, they were −5.9 and −4.4.", "Polar modes are taken at their transverse frequencies.", "The cell's angles change too, so the axes' changes needn't add up to the volume's.", "The remaining notes are on the crystal's structure and ground state.", "In our tests on oxides, the gap in r²SCAN with a U missed measured ones by 0.5 eV on average, and was about as often too wide as too narrow.", "r²SCAN+U can choose the wrong magnetic order, or give one to a crystal that really has none."], "values": {"highest_mode_slope_cm-1_per_GPa": 5.4, "highest_mode_gruneisen_parameter": 0.58, "least_gruneisen_parameter_of_modes_from_50_cm-1": 0.13, "modes": [{"frequency_cm-1": 109, "symmetry": "Bg", "allowed_in": "Raman", "gruneisen_parameter": 1.9, "slope_cm-1_per_GPa": 1.8, "kinetic_energy_and_motion": "Ca 67%"}, {"frequency_cm-1": 121, "symmetry": "Bu", "allowed_in": "infrared", "gruneisen_parameter": 0.2, "slope_cm-1_per_GPa": 0.2, "kinetic_energy_and_motion": "Ca 53%, O 25%, Co 19%"}, {"frequency_cm-1": 131, "symmetry": "Ag", "allowed_in": "Raman", "gruneisen_parameter": 2.6, "slope_cm-1_per_GPa": 3.1, "kinetic_energy_and_motion": "O 71%, Si 28%"}, {"frequency_cm-1": 151, "symmetry": "Bg", "allowed_in": "Raman", "gruneisen_parameter": 0.9, "slope_cm-1_per_GPa": 1.2, "kinetic_energy_and_motion": "O 65%, Co 16%"}, {"frequency_cm-1": 153, "symmetry": "Bg", "allowed_in": "Raman", "gruneisen_parameter": 1.8, "slope_cm-1_per_GPa": 2.4, "kinetic_energy_and_motion": "Co 53%, O 19%, Ca 17%"}, {"frequency_cm-1": 156, "symmetry": "Bu", "allowed_in": "infrared", "gruneisen_parameter": 4.2, "slope_cm-1_per_GPa": 5.7, "kinetic_energy_and_motion": "O 63%"}, {"frequency_cm-1": 168, "symmetry": "Ag", "allowed_in": "Raman", "gruneisen_parameter": 1.2, "slope_cm-1_per_GPa": 1.7, "kinetic_energy_and_motion": "Ca 56%, O 26%, Si 17%"}, {"frequency_cm-1": 177, "symmetry": "Au", "allowed_in": "infrared", "gruneisen_parameter": 0.13, "slope_cm-1_per_GPa": 0.2, "kinetic_energy_and_motion": "O 51%, Co 37%"}, {"frequency_cm-1": 186, "symmetry": "Ag", "allowed_in": "Raman", "gruneisen_parameter": 0.5, "slope_cm-1_per_GPa": 0.8, "kinetic_energy_and_motion": "Co 75%"}, {"frequency_cm-1": 192, "symmetry": "Bg", "allowed_in": "Raman", "gruneisen_parameter": 1.61, "slope_cm-1_per_GPa": 2.7, "kinetic_energy_and_motion": "Ca 53%, Co 22%, O 19%"}, {"frequency_cm-1": 216, "symmetry": "Au", "allowed_in": "infrared", "gruneisen_parameter": 1.94, "slope_cm-1_per_GPa": 3.7, "kinetic_energy_and_motion": "Ca 74%, O 16%"}, {"frequency_cm-1": 231, "symmetry": "Bg", "allowed_in": "Raman", "gruneisen_parameter": 0.75, "slope_cm-1_per_GPa": 1.5, "kinetic_energy_and_motion": "Co 61%, O 21%"}, {"frequency_cm-1": 231, "symmetry": "Bu", "allowed_in": "infrared", "gruneisen_parameter": 0.5, "slope_cm-1_per_GPa": 1.0, "kinetic_energy_and_motion": "Co 51%, Ca 34%"}, {"frequency_cm-1": 237, "symmetry": "Ag", "allowed_in": "Raman", "gruneisen_parameter": 1.03, "slope_cm-1_per_GPa": 2.1, "kinetic_energy_and_motion": "O 66%, Si 28%"}, {"frequency_cm-1": 242, "symmetry": "Bu", "allowed_in": "infrared", "gruneisen_parameter": 2.2, "slope_cm-1_per_GPa": 4.7, "kinetic_energy_and_motion": "O 48%, Co 46%"}, {"frequency_cm-1": 264, "symmetry": "Bu", "allowed_in": "infrared", "gruneisen_parameter": 1.12, "slope_cm-1_per_GPa": 2.6, "kinetic_energy_and_motion": "O 73%, Ca 22%"}, {"frequency_cm-1": 278, "symmetry": "Ag", "allowed_in": "Raman", "gruneisen_parameter": 2.0, "slope_cm-1_per_GPa": 4.9, "kinetic_energy_and_motion": "O 52%, Ca 17%, Co 16%"}, {"frequency_cm-1": 288, "symmetry": "Au", "allowed_in": "infrared", "gruneisen_parameter": 2.29, "slope_cm-1_per_GPa": 5.8, "kinetic_energy_and_motion": "O 54%, Co 35%"}, {"frequency_cm-1": 290, "symmetry": "Bg", "allowed_in": "Raman", "gruneisen_parameter": 1.92, "slope_cm-1_per_GPa": 4.9, "kinetic_energy_and_motion": "O 51%, Ca 28%"}, {"frequency_cm-1": 300, "symmetry": "Bu", "allowed_in": "infrared", "gruneisen_parameter": 0.98, "slope_cm-1_per_GPa": 2.6, "kinetic_energy_and_motion": "O 41%, Ca 40%"}, {"frequency_cm-1": 304, "symmetry": "Au", "allowed_in": "infrared", "gruneisen_parameter": 0.68, "slope_cm-1_per_GPa": 1.8, "kinetic_energy_and_motion": "O 87%"}, {"frequency_cm-1": 314, "symmetry": "Bg", "allowed_in": "Raman", "gruneisen_parameter": 1.15, "slope_cm-1_per_GPa": 3.2, "kinetic_energy_and_motion": "O 80%, Co 18%"}, {"frequency_cm-1": 314, "symmetry": "Ag", "allowed_in": "Raman", "gruneisen_parameter": 1.33, "slope_cm-1_per_GPa": 3.7, "kinetic_energy_and_motion": "O 86%"}, {"frequency_cm-1": 340, "symmetry": "Ag", "allowed_in": "Raman", "gruneisen_parameter": 1.06, "slope_cm-1_per_GPa": 3.2, "kinetic_energy_and_motion": "O 86%"}, {"frequency_cm-1": 346, "symmetry": "Bu", "allowed_in": "infrared", "gruneisen_parameter": 1.26, "slope_cm-1_per_GPa": 3.8, "kinetic_energy_and_motion": "O 70%, Si 18%"}, {"frequency_cm-1": 349, "symmetry": "Bg", "allowed_in": "Raman", "gruneisen_parameter": 1.04, "slope_cm-1_per_GPa": 3.2, "kinetic_energy_and_motion": "O 82%"}, {"frequency_cm-1": 364, "symmetry": "Au", "allowed_in": "infrared", "gruneisen_parameter": 0.39, "slope_cm-1_per_GPa": 1.2, "kinetic_energy_and_motion": "O 99%"}, {"frequency_cm-1": 378, "symmetry": "Bg", "allowed_in": "Raman", "gruneisen_parameter": 0.53, "slope_cm-1_per_GPa": 1.8, "kinetic_energy_and_motion": "O 76%"}, {"frequency_cm-1": 382, "symmetry": "Ag", "allowed_in": "Raman", "gruneisen_parameter": 0.84, "slope_cm-1_per_GPa": 2.8, "kinetic_energy_and_motion": "O 83%"}, {"frequency_cm-1": 404, "symmetry": "Bu", "allowed_in": "infrared", "gruneisen_parameter": 0.88, "slope_cm-1_per_GPa": 3.1, "kinetic_energy_and_motion": "O 91%"}, {"frequency_cm-1": 412, "symmetry": "Au", "allowed_in": "infrared", "gruneisen_parameter": 0.65, "slope_cm-1_per_GPa": 2.4, "kinetic_energy_and_motion": "O 65%, Si 28%"}, {"frequency_cm-1": 436, "symmetry": "Bg", "allowed_in": "Raman", "gruneisen_parameter": 0.48, "slope_cm-1_per_GPa": 1.8, "kinetic_energy_and_motion": "O 63%, Si 31%"}, {"frequency_cm-1": 443, "symmetry": "Bu", "allowed_in": "infrared", "gruneisen_parameter": 0.29, "slope_cm-1_per_GPa": 1.1, "kinetic_energy_and_motion": "O 68%, Si 30%"}, {"frequency_cm-1": 459, "symmetry": "Au", "allowed_in": "infrared", "gruneisen_parameter": 0.51, "slope_cm-1_per_GPa": 2.1, "kinetic_energy_and_motion": "O 72%, Si 25%"}, {"frequency_cm-1": 492, "symmetry": "Bu", "allowed_in": "infrared", "gruneisen_parameter": 0.28, "slope_cm-1_per_GPa": 1.2, "kinetic_energy_and_motion": "O 66%, Si 31%"}, {"frequency_cm-1": 494, "symmetry": "Au", "allowed_in": "infrared", "gruneisen_parameter": 0.61, "slope_cm-1_per_GPa": 2.6, "kinetic_energy_and_motion": "O 80%, Si 19%"}, {"frequency_cm-1": 494, "symmetry": "Ag", "allowed_in": "Raman", "gruneisen_parameter": 0.39, "slope_cm-1_per_GPa": 1.7, "kinetic_energy_and_motion": "O 75%, Si 25%"}, {"frequency_cm-1": 499, "symmetry": "Bg", "allowed_in": "Raman", "gruneisen_parameter": 0.6, "slope_cm-1_per_GPa": 2.6, "kinetic_energy_and_motion": "O 98%"}, {"frequency_cm-1": 503, "symmetry": "Au", "allowed_in": "infrared", "gruneisen_parameter": 0.66, "slope_cm-1_per_GPa": 2.9, "kinetic_energy_and_motion": "O 97%"}, {"frequency_cm-1": 522, "symmetry": "Ag", "allowed_in": "Raman", "gruneisen_parameter": 0.41, "slope_cm-1_per_GPa": 1.9, "kinetic_energy_and_motion": "O 69%, Si 29%"}, {"frequency_cm-1": 544, "symmetry": "Bg", "allowed_in": "Raman", "gruneisen_parameter": 0.58, "slope_cm-1_per_GPa": 2.8, "kinetic_energy_and_motion": "O 71%, Si 24%"}, {"frequency_cm-1": 619, "symmetry": "Bu", "allowed_in": "infrared", "gruneisen_parameter": 0.56, "slope_cm-1_per_GPa": 3.0, "kinetic_energy_and_motion": "O 63%, Si 36%"}, {"frequency_cm-1": 658, "symmetry": "Ag", "allowed_in": "Raman", "gruneisen_parameter": 0.6, "slope_cm-1_per_GPa": 3.5, "kinetic_energy_and_motion": "O 69%, Si 29%"}, {"frequency_cm-1": 676, "symmetry": "Au", "allowed_in": "infrared", "gruneisen_parameter": 0.2, "slope_cm-1_per_GPa": 1.2, "kinetic_energy_and_motion": "Si 85%; stretches Si–O"}, {"frequency_cm-1": 708, "symmetry": "Bg", "allowed_in": "Raman", "gruneisen_parameter": 0.4, "slope_cm-1_per_GPa": 2.5, "kinetic_energy_and_motion": "Si 80%, O 19%; stretches Si–O"}, {"frequency_cm-1": 864, "symmetry": "Bu", "allowed_in": "infrared", "gruneisen_parameter": 0.3, "slope_cm-1_per_GPa": 2.3, "kinetic_energy_and_motion": "O 80%, Si 20%; stretches Si–O"}, {"frequency_cm-1": 866, "symmetry": "Ag", "allowed_in": "Raman", "gruneisen_parameter": 0.3, "slope_cm-1_per_GPa": 2.2, "kinetic_energy_and_motion": "O 80%, Si 20%; stretches Si–O"}, {"frequency_cm-1": 897, "symmetry": "Bg", "allowed_in": "Raman", "gruneisen_parameter": 0.74, "slope_cm-1_per_GPa": 5.8, "kinetic_energy_and_motion": "O 80%, Si 20%; stretches Si–O"}, {"frequency_cm-1": 899, "symmetry": "Au", "allowed_in": "infrared", "gruneisen_parameter": 0.77, "slope_cm-1_per_GPa": 6.1, "kinetic_energy_and_motion": "O 80%, Si 20%; stretches Si–O"}, {"frequency_cm-1": 952, "symmetry": "Bu", "allowed_in": "infrared", "gruneisen_parameter": 0.7, "slope_cm-1_per_GPa": 5.9, "kinetic_energy_and_motion": "O 65%, Si 35%; stretches Si–O"}, {"frequency_cm-1": 960, "symmetry": "Au", "allowed_in": "infrared", "gruneisen_parameter": 0.28, "slope_cm-1_per_GPa": 2.4, "kinetic_energy_and_motion": "O 89%; stretches Si–O"}, {"frequency_cm-1": 969, "symmetry": "Bg", "allowed_in": "Raman", "gruneisen_parameter": 0.29, "slope_cm-1_per_GPa": 2.4, "kinetic_energy_and_motion": "O 85%; stretches Si–O"}, {"frequency_cm-1": 1009, "symmetry": "Ag", "allowed_in": "Raman", "gruneisen_parameter": 0.58, "slope_cm-1_per_GPa": 5.2, "kinetic_energy_and_motion": "O 70%, Si 30%; stretches Si–O"}, {"frequency_cm-1": 1019, "symmetry": "Ag", "allowed_in": "Raman", "gruneisen_parameter": 0.66, "slope_cm-1_per_GPa": 5.9, "kinetic_energy_and_motion": "O 54%, Si 46%; stretches Si–O"}, {"frequency_cm-1": 1024, "symmetry": "Bg", "allowed_in": "Raman", "gruneisen_parameter": 0.63, "slope_cm-1_per_GPa": 5.6, "kinetic_energy_and_motion": "O 56%, Si 44%; stretches Si–O"}, {"frequency_cm-1": 1033, "symmetry": "Bu", "allowed_in": "infrared", "gruneisen_parameter": 0.58, "slope_cm-1_per_GPa": 5.3, "kinetic_energy_and_motion": "O 57%, Si 43%; stretches Si–O"}, {"frequency_cm-1": 1049, "symmetry": "Au", "allowed_in": "infrared", "gruneisen_parameter": 0.58, "slope_cm-1_per_GPa": 5.4, "kinetic_energy_and_motion": "O 57%, Si 43%; stretches Si–O"}], "bulk_modulus_GPa": 114, "percent_change_of_axes_for_1_percent_of_volume": {"a": 0.32, "b": 0.42, "c": 0.36}}, "structure": {"cell": {"a": 9.813, "b": 8.951, "c": 5.262, "beta": 105.63}, "sites": [["Ca", "4e", 0, 0.2017, 0.25], ["Co", "4e", 0, 0.5928, 0.25], ["Si", "8f", 0.2129, 0.0927, 0.768], ["O", "8f", 0.1173, 0.4107, 0.1469], ["O", "8f", 0.1388, 0.249, 0.6766], ["O", "8f", 0.1497, 0.0186, 0.004]], "relaxed_in": "r²SCAN+U (U = 2.3 eV on Co)", "starting_structure": "a measured one from the Crystallography Open Database"}, "ground_state": {"method": "r²SCAN+U", "program": "dft", "energy_above_hull_meV_per_atom": 0, "magnetic_order": "antiferromagnetic"}, "notes_on_the_results": {"notes": ["A separate calculation of its harmonic spectrum, by frozen waves, found no imaginary mode at its own wavevectors."]}, "run_times": {"this_property": ["r²SCAN+U relaxation in a fixed cell, 7 runs (40 atoms, 84 k-points, spin-polarised): from 53 s (4 steps) to 95 s (6 steps) on 16 vCPUs (AMD EPYC), summing to 8.3 min.", "r²SCAN+U finite-difference Γ-point phonons with their ground state, 3 runs (40 atoms, 24 k-points, spin-polarised): 11 to 18 min each on 16 vCPUs (AMD EPYC), summing to 41 min.", "Together these used 13 vCPU-hours."]}}